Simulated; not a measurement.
{"series": "Core levels after a step on θ-TaN(0001), with a full layer of NH in the places of the next N: HfL₄ binds at N–H and loses L as HL", "what_changes": "the ligand L", "about": "These values are gathered from the members' own records, and the series may have further members that aren't given here. A pair of members is compared in the methods that have both. The methods disagree on it if two put it in opposite orders, each by more than any stated margin, and it's otherwise too close to tell if one is within that margin. Signs are counted likewise. A percentage is null where the mean size is within the margin. Agreement between methods doesn't show that they're right.", "quantities": [{"quantity": "Hf 4f7/2 binding energy from the Fermi level, in eV", "methods_and_checks": ["Plane-wave PAW DFT in VASP 6.6.1, as the difference of total energies with and without a core hole, corrected on a surface for the hole's periodic images. Each functional takes the same structure, which r²SCAN+rVV10 in our DFT code relaxed, mostly from a learned potential's proposal. Each element's binding energies are tied to one measured line, so the functionals' agreement on their size shows little, and it's their changes between members that test them. The runs have a frozen core, and on our test molecules r²SCAN's 2p shifts of Al, Si, P and S were on average 6 to 7% larger than all-electron PySCF's, by up to 0.6 eV, and some metals' were off by as large a share or more. A small shift whose initial- and final-state parts nearly cancel can be off by a larger one. A member with unlike atoms of an element gives the sort that its note names. Unless the quantity names an element, that atom can be of another element from one member to the next, as the one that binds comes first. Outside metals each face has its own zero, its vacuum level, so a change of binding energy between faces includes that of their potentials, and spectra wouldn't show it as it stands. Members can differ in their site and coverage, and their own records have the known errors."], "members": [{"member": "Cl", "note": "4f7/2 of Hf in Cl3Hf, bonded to 3 Cl, and to 3 N of the surface; its own record has a doubt; its sort is unchecked against measurements. Here the slab is probably too thin, so its own lines may be off by 0.4 eV, which can be most of a shift, and others are less sure.", "r²SCAN": 15.63, "RPBE": 15.47, "PBEsol": 15.36}, {"member": "NMe₂", "note": "4f7/2 of Hf in C6H18HfN3, bonded to 3 N, and to 3 N of the surface; its own record has a doubt; its sort is unchecked against measurements. Here the slab is probably too thin, so its own lines may be off by 0.4 eV, which can be most of a shift, and others are less sure.", "r²SCAN": 15.07, "RPBE": 14.98, "PBEsol": 14.84}], "agreement": {"margin": 0.1, "all methods": {"on_each_member's_sign": {"agree": 2, "disagree": 0}, "on_each_pair's_order": {"agree": 1, "disagree": 0}}, "RPBE against r²SCAN": {"on_each_member's_sign": {"agree": 2, "disagree": 0}, "on_each_pair's_order": {"agree": 1, "disagree": 0}, "mean_difference": -0.125, "mean_absolute_difference_as_percent_of_the_mean_size": 0.8, "mean_absolute_difference_in_changes_between_members_as_percent_of_their_mean_size": 12.5}, "PBEsol against r²SCAN": {"on_each_member's_sign": {"agree": 2, "disagree": 0}, "on_each_pair's_order": {"agree": 1, "disagree": 0}, "mean_difference": -0.25, "mean_absolute_difference_as_percent_of_the_mean_size": 1.6, "mean_absolute_difference_in_changes_between_members_as_percent_of_their_mean_size": 7.1}}}, {"quantity": "shift from the substrate's own line, of a surface atom that the species has changed, in eV", "methods_and_checks": ["Plane-wave PAW DFT in VASP 6.6.1, as the difference of total energies with and without a core hole, corrected on a surface for the hole's periodic images. Each functional takes the same structure, which r²SCAN+rVV10 in our DFT code relaxed, mostly from a learned potential's proposal. Each element's binding energies are tied to one measured line, so the functionals' agreement on their size shows little, and it's their changes between members that test them. The runs have a frozen core, and on our test molecules r²SCAN's 2p shifts of Al, Si, P and S were on average 6 to 7% larger than all-electron PySCF's, by up to 0.6 eV, and some metals' were off by as large a share or more. A small shift whose initial- and final-state parts nearly cancel can be off by a larger one. A member with unlike atoms of an element gives the sort that its note names. Unless the quantity names an element, that atom can be of another element from one member to the next, as the one that binds comes first. Outside metals each face has its own zero, its vacuum level, so a change of binding energy between faces includes that of their potentials, and spectra wouldn't show it as it stands. Members can differ in their site and coverage, and their own records have the known errors."], "members": [{"member": "Cl", "note": "1s of surface N bonded to 3 Ta, and to Hf of the species; its own record has a doubt; its sort is unchecked against measurements. Here the slab is probably too thin, so its own lines may be off by 0.4 eV, which can be most of a shift, and others are less sure.", "r²SCAN": -2.25, "RPBE": -2.2, "PBEsol": -2.17}, {"member": "NMe₂", "note": "1s of surface N bonded to 3 Ta, and to Hf of the species; its own record has a doubt; its sort is unchecked against measurements. Here the slab is probably too thin, so its own lines may be off by 0.4 eV, which can be most of a shift, and others are less sure.", "r²SCAN": -2.43, "RPBE": -2.37, "PBEsol": -2.33}], "agreement": {"margin": 0.1, "all methods": {"on_each_member's_sign": {"agree": 2, "disagree": 0}, "on_each_pair's_order": {"agree": 1, "disagree": 0}}, "RPBE against r²SCAN": {"on_each_member's_sign": {"agree": 2, "disagree": 0}, "on_each_pair's_order": {"agree": 1, "disagree": 0}, "mean_difference": 0.055, "mean_absolute_difference_as_percent_of_the_mean_size": 2.4, "mean_absolute_difference_in_changes_between_members_as_percent_of_their_mean_size": 5.6}, "PBEsol against r²SCAN": {"on_each_member's_sign": {"agree": 2, "disagree": 0}, "on_each_pair's_order": {"agree": 1, "disagree": 0}, "mean_difference": 0.09, "mean_absolute_difference_as_percent_of_the_mean_size": 3.8, "mean_absolute_difference_in_changes_between_members_as_percent_of_their_mean_size": 11.1}}}]}